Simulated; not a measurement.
{"formula": "PbS", "space_group": "Fm-3m", "property": "a dopant's or impurity's charge states, levels and formation energy", "of": {"defect": "Cd on Pb's site"}, "series": ["Guests on Pb's site in PbS (Fm-3m)", "Cd on Pb's site in different crystals"], "results": {"r²SCAN+rVV10": {"method": {"name": "r²SCAN+rVV10 supercell at one k-point, searched from several starting structures in PBEsol, corrected for its size, and set against HSE06's band edges, with the energies of the states that are stable or nearly so from a larger supercell of 128 atoms at four k-points", "program": "VASP 6.6.1 for the supercells and the alignment of the band edges, and our DFT code for the host's permittivities, gap in HSE06 and competing phases, with our own scripts for the search, the relaxations and the size correction", "known_error": "As it's run here, against 16 measured levels of s and p elements on a site (12 in Si or Ge), this method was 0.09 eV off on average, or 7% of the gap (34% at worst), where guessing mid-gap is 31% off. That passed our mark. It gave no value for 2 more. For impurities of all sorts it missed our pass mark in Ge, since it lacked over a fifth of the levels and it often mistook the change from one guest to another: 29 levels were 24% of the gap off on average, and mostly too high. The tests of the method as it's run here weren't blind: the calculation, and our rules for which values count, were refined after results on those cases had been seen, though nothing was fitted to them. Formation energies were checked only for 8 interstitial 3d metals in Si, and were 0.43 eV (16%) from measured ones on average, and mostly too low.", "formation_energies": "They are VASP's, all lowered by 0.04 eV, which is our DFT code's difference from it on single points at a charge of 0, each with its own elements. That is because VASP's PAW files here are lighter."}, "values": {"host_band_gap_in_HSE06_eV": 0.8, "stable_charges": [0], "transition_levels": [], "formation_energy_with_fermi_level_at_valence_band_top_eV": {"0": 0.31}, "formation_energy_with_fermi_level_in_mid_gap_eV": 0.31, "growth_for_these_energies": {"favours_the_defect": "most", "chemical_potentials_from_elements_at_0_K_eV": {"Cd": -0.23, "Pb": 0.0}, "in_equilibrium_with": ["solid CdS from the Materials Project"]}}, "bader_charges": {"method": "Bader's partition of r²SCAN+rVV10's density in our DFT code, on VASP's structures and spins, in units of e. They are usually much smaller than formal charges.", "by_the_cell's_charge": {"0": {"guest": 1.0, "atom_that_it_replaces": 1.06, "nearest_neighbours": [{"element": "S", "count": 6, "mean_charge": -1.05, "in_the_perfect_crystal": -1.06}]}}}, "second_code": {"method": "Our DFT code repeated the stable states in r²SCAN+rVV10 as single points on VASP's structures and spins, with its own PAW files and its own energies of the elements. It then searched each for a lower electronic state, with the spin free and the atoms held. The structures, the band edges, any change in a larger supercell and any hydrogen-like estimate are taken from the first calculation, so those aren't checked.", "formation_energy_from_the_elements_in_mid_gap": {"VASP_eV": 0.11, "dft_eV": 0.08, "difference_as_percent": -31.0}, "search_by_charge": {"0": "It found no state more than 0.05 eV lower."}}}, "HSE06": {"method": {"name": "HSE06 supercell at one k-point, with the atoms relaxed from where r²SCAN+rVV10 left them after a search in PBEsol, and corrected for its size, with r²SCAN+rVV10's changes of energy in a larger supercell of 128 atoms at four k-points", "program": "Our DFT code, after the semilocal runs in VASP 6.6.1, with our own scripts for the search, the relaxations and the size correction", "known_error": "As it's run here, against 18 measured levels of s and p elements on a site (13 in Si or Ge), this method was 0.08 eV off on average, or 9% of the gap (36% at worst), and mostly too high, where guessing mid-gap is 32% off. That passed our mark. For impurities of all sorts it missed our pass mark in Ge, since it lacked over a fifth of the levels and it often mistook the change from one guest to another: 30 levels were 24% of the gap off on average, and mostly too high. The tests of the method as it's run here weren't blind: the calculation, and our rules for which values count, were refined after results on those cases had been seen, though nothing was fitted to them."}, "values": {"host_band_gap_eV": 0.8, "stable_charges": [0], "transition_levels": []}}, "DD-RSH-CAM": {"method": {"name": "DD-RSH-CAM supercell at one k-point, with the atoms relaxed from where r²SCAN+rVV10 left them after a search in PBEsol, and corrected for its size, with r²SCAN+rVV10's changes of energy in a larger supercell of 128 atoms at four k-points", "program": "Our DFT code, after the semilocal runs in VASP 6.6.1, with our own scripts for the search, the relaxations and the size correction", "known_error": "As it's run here, against 16 measured levels of s and p elements on a site (13 in Si or Ge), this method was 0.10 eV off on average, or 10% of the gap (42% at worst), and mostly too high, where guessing mid-gap is 31% off. That passed our mark. It gave no value for 2 more. For impurities of all sorts it missed our pass mark in Ge, since it lacked over a fifth of the levels and it often mistook the change from one guest to another: 30 levels were 23% of the gap off on average, and mostly too high. The tests of the method as it's run here weren't blind: the calculation, and our rules for which values count, were refined after results on those cases had been seen, though nothing was fitted to them."}, "values": {"host_band_gap_eV": 0.59, "stable_charges": [0], "transition_levels": []}}}, "agreement": "The functionals r²SCAN+rVV10, HSE06 and DD-RSH-CAM agree that this defect stays neutral, with no donor or acceptor level. These results aren't independent: the hybrids start from r²SCAN+rVV10's structures and spins, or from each other's, and try no other charge, and r²SCAN+rVV10 takes HSE06's band edges.", "formation_energy_from_the_elements_in_mid_gap": {"about": "The guest comes from its element at 0 K, and any atom that it replaces returns to its own, so no compound limits their chemical potentials. The Fermi level is in the middle of HSE06's gap, and each method has its own lowest charge there. The elements have r²SCAN's structures and magnetic orders in each method, but for weak moments and moves worth under 0.05 eV, and any change that r²SCAN found in a larger supercell is added in each. Unless it's noted otherwise, the r²SCAN and rev-vdW-DF2 values are VASP's, shifted by our DFT code's difference from it on single points in r²SCAN. The HSE06 value comes from the same code and supercells as its levels, with no dispersion forces. The rev-vdW-DF2 value comes from single points in VASP on r²SCAN's structures and spins, at each charge within 0.5 eV of the lowest in r²SCAN. HSE06's and rev-vdW-DF2's formation energies haven't been checked against measurements.", "r²SCAN+rVV10": {"program": "VASP, shifted towards our DFT code", "charge": 0, "energy_eV": 0.08}, "HSE06": {"program": "our DFT code", "charge": 0, "energy_eV": 0.01, "by_charge_with_fermi_level_at_valence_band_top_eV": {"0": 0.01}}, "rev-vdW-DF2": {"program": "VASP, shifted towards our DFT code", "charge": 0, "energy_eV": 0.16}, "agreement": {"on_the_sign": "too near zero to tell", "spread_eV": 0.15}}, "explaining_quantities": {"about": "These are for the first supercell, and the charges that came out stable, except those whose energy is only an estimate. Each functional relaxes from the last one's structure, and stops once it's predicted to gain under 8 meV more (16 in r²SCAN, after its first step), so distances may be a few hundredths of an Å off its own minimum, or still the last one's. One k-point can split bonds that should be equal, by as much as 6% for a soft centre in a narrow gap, and so a splitting of that size doesn't show a real distortion. A guest's move off its site may be false too. Orbitals are Kohn–Sham ones at the supercell's one k-point, which misses the band edges, and count from that functional's own valence-band top with no correction for the cell's charge, so they aren't transition levels. The nearest atoms needn't all be bonded.", "host_band_edges_on_r²SCAN+rVV10's_structure_with_the_mean_potentials_aligned": {"r²SCAN+rVV10": {"valence_band_top_eV": 0.0, "conduction_band_bottom_eV": 0.6}, "HSE06": {"valence_band_top_eV": -0.15, "conduction_band_bottom_eV": 0.66}}, "host_static_permittivity_in_r²SCAN_principal_values": [217.1, 217.1, 217.1], "r²SCAN+rVV10": {"moments_and_shares": "within VASP's atomic spheres", "nearest_atoms_of_the_replaced_atom_Å": {"S": [2.97, 2.97, 2.97, 2.97, 2.97, 2.97]}, "by_charge": {"0": {"no_atom_moved_in_this_functional": true, "nearest_atoms_Å": {"S": [2.77, 2.81, 2.81, 2.82, 2.82, 2.85]}, "guest_off_its_site_Å": 0.02, "largest_move_of_a_host_atom_Å": 0.19, "the_cell's_moment_μB": 0, "highest_filled_orbital": {"eV": -0.39, "percent_on_the_guest": 0}, "lowest_empty_orbital": {"eV": 0.95, "percent_on_the_guest": 0}}}}, "HSE06": {"moments_and_shares": "Hirshfeld's and Voronoi's, in our DFT code", "nearest_atoms_of_the_replaced_atom_Å": {"S": [2.97, 2.97, 2.97, 2.97, 2.97, 2.97]}, "by_charge": {"0": {"nearest_atoms_Å": {"S": [2.78, 2.82, 2.82, 2.82, 2.83, 2.85]}, "guest_off_its_site_Å": 0.01, "largest_move_of_a_host_atom_Å": 0.18, "the_cell's_moment_μB": 0, "highest_filled_orbital": {"eV": -0.43, "percent_on_the_guest": 0}, "lowest_empty_orbital": {"eV": 1.18, "percent_on_the_guest": 0}}}}, "DD-RSH-CAM": {"moments_and_shares": "Hirshfeld's and Voronoi's, in our DFT code", "nearest_atoms_of_the_replaced_atom_Å": {"S": [2.97, 2.97, 2.97, 2.97, 2.97, 2.97]}, "by_charge": {"0": {"nearest_atoms_Å": {"S": [2.79, 2.82, 2.82, 2.83, 2.83, 2.85]}, "guest_off_its_site_Å": 0.01, "largest_move_of_a_host_atom_Å": 0.17, "the_cell's_moment_μB": 0, "highest_filled_orbital": {"eV": -0.46, "percent_on_the_guest": 0}, "lowest_empty_orbital": {"eV": 0.99, "percent_on_the_guest": 0}}}}}, "structure": {"host": {"relaxed_in": "r²SCAN+rVV10", "relaxed_by": "our DFT code", "cell": {"a": 5.942}, "sites": [["Pb", "4a", 0, 0, 0], ["S", "4b", 0.5, 0.5, 0.5]], "starting_structure": "a measured one from the Crystallography Open Database"}, "defect_in_r²SCAN+rVV10": {"supercell_vectors_Å": [[8.913, 0.0, -8.913], [0.0, 8.913, -8.913], [8.913, 8.913, 0.0]], "the_16_nearest_atoms_from_the_guest_by_charge_Å": {"0": [["S", 0.0, 2.77, -0.02], ["S", -0.01, -2.81, -0.02], ["S", 0.01, -0.02, 2.81], ["S", 2.82, -0.01, -0.01], ["S", -2.82, -0.01, -0.03], ["S", -0.01, -0.01, -2.85], ["Pb", -2.94, -0.01, 2.93], ["Pb", 0.0, 2.95, 2.93], ["Pb", 2.94, 2.95, -0.01], ["Pb", -2.94, 2.95, -0.02], ["Pb", 0.01, -2.97, 2.94], ["Pb", 2.95, -0.01, -2.96], ["Pb", 0.0, 2.95, -2.96], ["Pb", 2.94, -2.97, -0.01], ["Pb", -2.94, -2.97, -0.02], ["Pb", 0.0, -2.97, -2.95]]}}}, "notes": {"on all the methods": ["Charges from +2 to −2 were calculated, in a supercell of 54 atoms whose images lie 12.6 Å apart. There, at one mean-value k-point, away from Γ, VASP relaxed 20 defect structures with PBEsol, and then, with r²SCAN+rVV10, the best at each charge that the defect held. A relaxation stops, often at its first step in the second functional, once it is predicted to gain under 4 meV more in the first or 8 meV in the second (16 after its first step), and that gain is counted. One that runs out of steps may have up to 50 meV left. The size correction (after Kumagai and Oba) uses a static permittivity of over 200. Of the structures in PBEsol, 4 began from random distortions, at a charge of 0. Where PBEsol left other forms near the best there, the lowest few were relaxed in r²SCAN+rVV10 too. That stage found no clearly lower state that is counted.", "An electron that might trap itself beside it wasn't sought.", "Only the nearest neighbours are listed, so longer bonds may be left out.", "Every value leaves out spin–orbit coupling, which in r²SCAN+rVV10 narrows the host's gap by 0.48 eV (82%).", "The host was relaxed with its symmetry kept. On a coarser k-mesh that both codes took, VASP's gap with the supercell's PAW files differs from our DFT code's in HSE06 by +0.011 eV (+1.4%), and in DD-RSH-CAM by +0.051 eV (+8.7%). The conduction-band bottom is set by our DFT code's gap, so depths below it from VASP's cells would change by as much against VASP's own.", "DD-RSH-CAM's share of exact exchange comes from the electronic permittivity in r²SCAN, and wasn't made self-consistent. Fitted to the screening in the random-phase approximation on r²SCAN's bands, its inverse range is 1.22 Å⁻¹.", "Spin–orbit coupling closes the host's gap in r²SCAN, or nearly does, and may invert its bands, so that gap's change may understate how far the edges move.", "The search can still miss a lower structure. In 91 settled defects of a random sample, twelve further random starting structures at each charge that they held lowered the least energy at some Fermi level by over 0.1 eV in 11, in r²SCAN's first supercell. The median of those falls was 0.4 eV (17% of the gap), and the largest 1.9 eV. Counting unstable charges too, 27 of 424 states fell by over 0.1 eV. This record's values include no such further random structures.", "To scale any error here, 0.1 eV is 12% of this crystal's gap in HSE06. The tests and other runs of ours that the methods' notes cite mostly used earlier builds of the programs."], "on r²SCAN+rVV10": ["Aligned by the mean electrostatic potential, HSE06's valence-band top lies 0.15 eV below r²SCAN+rVV10's, and its conduction-band bottom 0.06 eV above r²SCAN+rVV10's, whose gap is 0.60 eV with the supercell's settings. Unless it is said below, a deep level stays put while those edges move, so its depth changes by that edge's shift.", "With r²SCAN+rVV10, VASP also relaxed the states that are stable or nearly so in a larger supercell, of 128 atoms whose images lie 16.8 Å apart, and corrected them likewise. That changed their energies by +0.08 eV at 0. In that cell they and the perfect crystal were last relaxed with four k-points in place of one, which by itself changed their energies by up to 0.02 eV. The results include those changes, while the structures are the first cell's. Any other charge takes the change of the nearest one that was repeated. Counting from the valence-band top, the first cell alone gave no level in the gap.", "The defect is neutral at every Fermi level, with no level in the gap.", "At a charge of 0, it has 6 S at 2.77 to 2.85 Å, where Pb had 6 S at 2.97 Å.", "With the Fermi level at the valence-band top, the formation energy is 1.87 eV at a charge of +2. By these runs that charge is never stable, and in a larger cell the defect may not keep it.", "The chemical potentials rest on energies at 0 K in r²SCAN+rVV10, by our DFT code, of the elements, the host and any competing phases, each relaxed within its symmetry and searched for lower magnetic states in small cells. Those phases were picked from lists of known and predicted crystals by earlier calculations and learned potentials' estimates, so one may have been missed. Unmeasured cells that seem to be only the host with a little of the guest weren't counted.", "The formation energy depends only on the difference between the two chemical potentials, and other pairs may give the same."], "on HSE06": ["Our DFT code then relaxed the perfect cell and two of the defect's structures in HSE06, on the same lattice but without dispersion forces. The perfect cell's atoms hardly moved. The valence-band top is the perfect cell's highest level, moved by HSE06's step from its k-point to the true top, and the gap of 0.8 eV is HSE06's by our DFT code.", "At each structure's end our DFT code searched for a lower electronic state, with the net spin free. The atoms were held in that search, so it can miss a state that is lower only once they have moved. For the states that count it found none more than 0.03 eV lower.", "With r²SCAN+rVV10, VASP also relaxed the states that are stable or nearly so in a larger supercell, of 128 atoms whose images lie 16.8 Å apart, and corrected them likewise. That changed their energies by +0.08 eV at 0. In that cell they and the perfect crystal were last relaxed with four k-points in place of one, which by itself changed their energies by up to 0.02 eV. HSE06 wasn't run in that cell, and its energies at those charges are given the same changes. Any other charge takes the change of the nearest one that was repeated.", "The defect is neutral at every Fermi level, with no level found in the gap. No positive state was found to be stable in the gap. No negative state was found to be stable in the gap.", "Counting from the valence-band top, the study from r²SCAN+rVV10's energies, in the same gap, has no level in the gap.", "At a charge of 0, it has 6 S at 2.78 to 2.85 Å, where Pb had 6 S at 2.97 Å.", "The defect's own relaxation in HSE06 gained 0.04 eV at +2 and 0.00 eV at 0."], "on DD-RSH-CAM": ["Our DFT code then relaxed the perfect cell and two of the defect's structures in DD-RSH-CAM, on the same lattice but without dispersion forces. The perfect cell's atoms hardly moved. The valence-band top is the perfect cell's highest level, moved by DD-RSH-CAM's step from its k-point to the true top, and the gap of 0.6 eV is DD-RSH-CAM's by our DFT code. DD-RSH-CAM's share of exact exchange falls from 100% at short range to 7% at long range, which is the inverse of the crystal's electronic permittivity, and is half way between at 0.4 Å.", "At each structure's end our DFT code searched for a lower electronic state, with the net spin free. The atoms were held in that search, so it can miss a state that is lower only once they have moved. For the states that count it found none more than 0.03 eV lower.", "With r²SCAN+rVV10, VASP also relaxed the states that are stable or nearly so in a larger supercell, of 128 atoms whose images lie 16.8 Å apart, and corrected them likewise. That changed their energies by +0.08 eV at 0. In that cell they and the perfect crystal were last relaxed with four k-points in place of one, which by itself changed their energies by up to 0.02 eV. DD-RSH-CAM wasn't run in that cell, and its energies at those charges are given the same changes. Any other charge takes the change of the nearest one that was repeated.", "The defect is neutral at every Fermi level, with no level found in the gap. No positive state was found to be stable in the gap. No negative state was found to be stable in the gap.", "Counting from the valence-band top, the study from r²SCAN+rVV10's energies, in HSE06's gap of 0.8 eV, has no level in the gap.", "At a charge of 0, it has 6 S at 2.79 to 2.85 Å, where Pb had 6 S at 2.97 Å.", "The defect's own relaxation in DD-RSH-CAM gained 0.03 eV at +2 and 0.00 eV at 0."]}, "run_times": ["HSE06 single point, with a search for lower states, in our DFT code (54 atoms): 236 s on 8 vCPUs (AMD EPYC).", "HSE06 relaxation, with a search for lower states, in our DFT code, 3 runs (54 atoms): 85 to 274 s each on 8 vCPUs (AMD EPYC).", "HSE06 band edges of the host in our DFT code (2 atoms): 5 s on 16 vCPUs (AMD EPYC).", "DD-RSH-CAM single point, with a search for lower states, in our DFT code (54 atoms): 211 s on 8 vCPUs (AMD EPYC).", "DD-RSH-CAM relaxation, with a search for lower states, in our DFT code, 3 runs (54 atoms): 161 to 375 s each on 8 vCPUs (AMD EPYC).", "DD-RSH-CAM band edges of the host in our DFT code (2 atoms): 6 s on 16 vCPUs (AMD EPYC).", "HSE06 single point of a reference in our DFT code, 2 runs (1 to 2 atoms): 15 to 17 s each on 8 vCPUs (AMD EPYC).", "r²SCAN+rVV10 single point, with a search for lower states, in our DFT code, 2 runs (54 atoms): 58 to 178 s each on 8 vCPUs (Intel Xeon).", "r²SCAN+rVV10 single point of a reference in our DFT code, 2 runs (1 to 2 atoms): 3 to 4 s each on 8 vCPUs (AMD EPYC)."]}